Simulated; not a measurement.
{"formula": "LiAlS3O6Cl4", "space_group": "Pnma", "property": "electric field gradients and quadrupole couplings", "method": {"name": "r²SCAN+rVV10", "program": "dft", "known_error": "In our tests on 74 crystals, 83 quadrupole couplings of various elements lay typically 10% from the measured ones, and within 25% four times in five, though small ones can be far off."}, "notes": ["The gradients are for atoms at rest. Vzz is the tensor's principal value of largest size. A coupling is the size of eQVzz/h, for the isotope's tabulated quadrupole moment Q (Stone, IAEA, INDC(NDS)-0833, 2021). A site's number counts its element's sites in the structure's order.", "The remaining notes are on the crystal's structure and ground state.", "The gap in r²SCAN+rVV10 is typically 20 to 30% too narrow, by our tests."], "values": {"sites": {"Li": {"Vzz_1e21_V_per_m2": -0.039, "asymmetry": 0.5, "isotope": "7Li", "quadrupole_coupling_size_MHz": 0.037, "highest_NQR_line_MHz": 0.02}, "Al": {"Vzz_1e21_V_per_m2": 0.44, "asymmetry": 0.4, "isotope": "27Al", "quadrupole_coupling_size_MHz": 1.56, "highest_NQR_line_MHz": 0.453}, "S1": {"Vzz_1e21_V_per_m2": -17.1, "asymmetry": 0.61, "isotope": "33S", "quadrupole_coupling_size_MHz": 28.6, "highest_NQR_line_MHz": 15.2}, "S2": {"Vzz_1e21_V_per_m2": -17.0, "asymmetry": 0.62, "isotope": "33S", "quadrupole_coupling_size_MHz": 28.6, "highest_NQR_line_MHz": 15.2}, "Cl1": {"Vzz_1e21_V_per_m2": 10.5, "asymmetry": 0.12, "Vzz_axis": "towards a neighbouring Al", "isotope": "35Cl", "quadrupole_coupling_size_MHz": 20.7, "highest_NQR_line_MHz": 10.4}, "Cl2": {"Vzz_1e21_V_per_m2": 9.26, "asymmetry": 0.02, "Vzz_axis": "towards a neighbouring Al", "isotope": "35Cl", "quadrupole_coupling_size_MHz": 18.3, "highest_NQR_line_MHz": 9.15}, "Cl3": {"Vzz_1e21_V_per_m2": 11.5, "asymmetry": 0.07, "Vzz_axis": "towards a neighbouring Al", "isotope": "35Cl", "quadrupole_coupling_size_MHz": 22.6, "highest_NQR_line_MHz": 11.3}, "O1": {"Vzz_1e21_V_per_m2": -10.8, "asymmetry": 0.02, "isotope": "17O", "quadrupole_coupling_size_MHz": 6.69, "highest_NQR_line_MHz": 2.01}, "O2": {"Vzz_1e21_V_per_m2": -11.0, "asymmetry": 0.03, "isotope": "17O", "quadrupole_coupling_size_MHz": 6.81, "highest_NQR_line_MHz": 2.04}, "O3": {"Vzz_1e21_V_per_m2": -10.8, "asymmetry": 0.03, "isotope": "17O", "quadrupole_coupling_size_MHz": 6.71, "highest_NQR_line_MHz": 2.01}, "O4": {"Vzz_1e21_V_per_m2": -11.0, "asymmetry": 0.04, "isotope": "17O", "quadrupole_coupling_size_MHz": 6.82, "highest_NQR_line_MHz": 2.05}}}, "structure": {"cell": {"a": 9.382, "b": 9.806, "c": 12.847}, "sites": [["Li", "4c", 0.1221, 0.25, 0.2443], ["Al", "4c", 0.2302, 0.25, 0.6329], ["S", "4c", 0.3701, 0.25, 0.0605], ["S", "8d", 0.13, 0.5396, 0.8659], ["Cl", "4c", 0.2723, 0.25, 0.7968], ["Cl", "4c", 0.4284, 0.25, 0.5471], ["Cl", "8d", 0.1118, 0.072, 0.5917], ["O", "4c", 0.2282, 0.25, 0.104], ["O", "4c", 0.4863, 0.25, 0.1336], ["O", "8d", 0.0074, 0.0794, 0.1747], ["O", "8d", 0.2475, 0.1056, 0.3206]], "relaxed_in": "r²SCAN+rVV10", "starting_structure": "a measured one from the Crystallography Open Database"}, "ground_state": {"method": "r²SCAN+rVV10", "program": "dft", "energy_above_hull_meV_per_atom": 90, "magnetic_order": "none"}, "notes_on_the_results": {"notes": ["By Löwdin's projections, Cl1's p orbital along the axis of Vzz holds 1.72 electrons, and the two across it 1.89 each on average; Cl2's p orbital along the axis of Vzz holds 1.72 electrons, and the two across it 1.89 each on average; Cl3's p orbital along the axis of Vzz holds 1.71 electrons, and the two across it 1.91 each on average. These counts move charge from anions to cations, so they compare only between sites with like neighbours, and to about 0.03 electron. In our tests an imbalance of under 0.2 electron followed the gradient poorly.", "The remaining notes are on the crystal's structure and ground state.", "Its volume ends 8% smaller than in the measured structure from which it began. The calculation leaves out thermal and zero-point expansion."]}, "run_times": {"this_property": ["r²SCAN+rVV10 single point with electric field gradients (60 atoms, 36 k-points): 29 s on 16 vCPUs (AMD EPYC).", "r²SCAN+rVV10 single point (60 atoms, 36 k-points): 47 s on 16 vCPUs (AMD EPYC).", "Together these used 20 vCPU-minutes."]}}